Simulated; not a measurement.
{"formula": "Pb8Zn(BO3)6", "space_group": "R-3", "property": "spin–orbit splittings at the band edges", "method": {"name": "r²SCAN with spin–orbit coupling", "program": "dft", "known_error": "In our tests on 11 semiconductors with no atom heavier than tellurium, r²SCAN's split-off energies were typically 5% under the measured ones (in Carrier and Wei, arXiv:cond-mat/0403409), while its gaps are usually too narrow, and its spin splittings have had only one test against measurement (Sakano et al., arXiv:1205.3005)."}, "notes": ["The bands, and so the gap, were made self-consistent with spin–orbit coupling, with no atom moved.", "The crystal has an inversion, which with time reversal keeps every level twofold, so no band's spins are split.", "Coordinates of k are in the reciprocal axes of the conventional cell.", "The remaining notes are on the crystal's structure and ground state.", "The gap in r²SCAN is typically 20 to 30% too narrow, by our tests.", "With spin–orbit coupling a gap in r²SCAN is usually too narrow, so it needn't be nearer the real one than the gap without."], "structure": {"cell": {"a": 9.59, "c": 18.251}, "sites": [["Pb", "6c", 0, 0, 0.1907], ["Pb", "18f", 0.0333, 0.2695, 0.5853], ["Zn", "3a", 0, 0, 0], ["B", "18f", 0.0183, 0.6034, 0.5724], ["O", "18f", 0.0081, 0.3999, 0.129], ["O", "18f", 0.03, 0.187, 0.072], ["O", "18f", 0.0663, 0.5596, 0.4138]], "relaxed_in": "r²SCAN", "starting_structure": "a calculated one from the Materials Cloud three-dimensional crystals database, as copied in the data set Massive Atomic Diversity"}, "values": {"r²SCAN_gap_without_the_coupling_eV": 3.3, "r²SCAN_gap_with_the_coupling_eV": 3.19, "valence_top_at": "zone-boundary point k = (0, 0, 1.5)", "conduction_bottom_at": "near k = (0.42, 0.17, 0.5)", "valence_spin_splitting_meV": 0, "valence_spin_splitting_coefficient_α_eV_Å": 0, "conduction_spin_splitting_meV": 0, "conduction_spin_splitting_coefficient_α_eV_Å": 0}, "ground_state": {"method": "r²SCAN", "program": "dft", "energy_above_hull_meV_per_atom": 6, "magnetic_order": "none"}, "notes_on_the_results": {"notes": ["Without the coupling, neither edge is a threefold level that lies clear of the other bands, so no split-off energy is given."]}, "run_times": {"this_property": ["r²SCAN+SOC single point with band energies (33 atoms, 3×3×3 k-mesh, with a search for the band edges over many further k-points): 26 s on 16 vCPUs (AMD EPYC)."]}}